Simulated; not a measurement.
{"series": "acac* + HCOOH* → Hacac* + HCOO* (Hacac is acetylacetone (enol), C5H8O2) (acac is acetylacetonate, C5H7O2), on the clean faces of conductors", "what_changes": "the face", "about": "These values are gathered from the members' own records, and the series may have further members that aren't given here. A pair of members is compared in the methods that have both. The methods disagree on it if two put it in opposite orders, each by more than any stated margin, and it's otherwise too close to tell if one is within that margin. Signs are counted likewise. A percentage is null where the mean size is within the margin. Agreement between methods doesn't show that they're right.", "quantities": [{"quantity": "the reaction's energy, in eV", "methods_and_checks": ["Plane-wave PAW DFT. rev-vdW-DF2 made the structures and vibrations, from starts that learned potentials proposed, and r²SCAN+rVV10, optB88-vdW and RPBE are single points on those structures. optB88-vdW is close kin to rev-vdW-DF2, so their agreement shows little, and RPBE has no dispersion, so it binds large fragments too weakly. A star marks what is adsorbed. Each fragment is alone in its cell on a clean face, where a film that grows is crowded and rough. Energies are electronic, with no zero-point energy unless they say so. Against 9 binding energies of H, O and small molecules on Ru, Rh and Ir, derived from measurements, the mean absolute error was 0.33 eV (29% of the mean size) in rev-vdW-DF2, 0.49 (43%) in r²SCAN+rVV10, 0.33 (29%) in optB88-vdW and 0.29 (25%) in RPBE. In rev-vdW-DF2, all of them were too strong. RPBE's error is mostly that of NH₃ and two alkanes, which it binds too weakly or not at all. In rev-vdW-DF2, 7 differences between them of over 0.2 eV (0.61 on average) were 25% off, and 100% had the right sign. So rev-vdW-DF2 missed our pass mark (0.2 eV and 25%, with differences under 50% off and 85% right in sign). Trends between faces are barely tested. No measured case had a halogen, a precursor or a large ligand, or was on Mo or a compound."], "members": [{"member": "Co(0001)", "rev-vdW-DF2": -0.16, "r²SCAN+rVV10": 0.03, "optB88-vdW": -0.19, "RPBE": -0.01}, {"member": "Cu(111)", "rev-vdW-DF2": -0.46, "r²SCAN+rVV10": -0.34, "optB88-vdW": -0.48, "RPBE": -0.57}, {"member": "Ir(100)", "rev-vdW-DF2": -0.68, "r²SCAN+rVV10": -0.76, "optB88-vdW": -0.68, "RPBE": -0.46}, {"member": "Ir(111)", "rev-vdW-DF2": -0.51, "r²SCAN+rVV10": -0.66, "optB88-vdW": -0.51, "RPBE": -0.28}, {"member": "Ir(211)", "rev-vdW-DF2": -0.61, "r²SCAN+rVV10": -0.7, "optB88-vdW": -0.6, "RPBE": -0.46}, {"member": "Mo(110)", "rev-vdW-DF2": 0.1, "r²SCAN+rVV10": 0.05, "optB88-vdW": 0.25, "RPBE": 0.2}, {"member": "Mo(111)", "rev-vdW-DF2": 0.03, "r²SCAN+rVV10": -0.01, "optB88-vdW": 0.0, "RPBE": -0.01}, {"member": "Mo(321)", "rev-vdW-DF2": -0.13, "r²SCAN+rVV10": -0.12, "optB88-vdW": -0.26, "RPBE": -0.47}, {"member": "Ni(111)", "rev-vdW-DF2": -0.25, "r²SCAN+rVV10": -0.29, "optB88-vdW": -0.29, "RPBE": -0.23}, {"member": "Pt(111)", "rev-vdW-DF2": -0.4, "r²SCAN+rVV10": -0.48, "optB88-vdW": -0.39, "RPBE": -0.18}, {"member": "Rh(100)", "rev-vdW-DF2": -0.71, "r²SCAN+rVV10": -0.8, "optB88-vdW": -0.71, "RPBE": -0.49}, {"member": "Rh(111)", "rev-vdW-DF2": -0.51, "r²SCAN+rVV10": -0.61, "optB88-vdW": -0.51, "RPBE": -0.36}, {"member": "Rh(211)", "rev-vdW-DF2": -0.58, "r²SCAN+rVV10": -0.63, "optB88-vdW": -0.56, "RPBE": -0.53}, {"member": "Ru(0001)", "rev-vdW-DF2": -0.49, "r²SCAN+rVV10": -0.56, "optB88-vdW": -0.51, "RPBE": -0.38}, {"member": "Ru(10-11)", "rev-vdW-DF2": -0.17, "r²SCAN+rVV10": -0.06, "optB88-vdW": -0.3, "RPBE": -0.6}, {"member": "Ru(10-15)", "rev-vdW-DF2": -0.64, "r²SCAN+rVV10": -0.66, "optB88-vdW": -0.69, "RPBE": -0.68}], "agreement": {"margin": 0.05, "all methods but RPBE": {"on_each_member's_sign": {"agree": 13, "disagree": 0, "too_close_to_tell": 3}, "on_each_pair's_order": {"agree": 92, "disagree": 1, "too_close_to_tell": 27}}, "all methods": {"on_each_member's_sign": {"agree": 13, "disagree": 0, "too_close_to_tell": 3}, "on_each_pair's_order": {"agree": 66, "disagree": 27, "too_close_to_tell": 27}}, "r²SCAN+rVV10 against rev-vdW-DF2": {"on_each_member's_sign": {"agree": 13, "disagree": 0, "too_close_to_tell": 3}, "on_each_pair's_order": {"agree": 96, "disagree": 1, "too_close_to_tell": 23}, "mean_difference": -0.0269, "mean_absolute_difference_as_percent_of_the_mean_size": 20.1, "mean_absolute_difference_in_changes_between_members_as_percent_of_their_mean_size": 33.1}, "optB88-vdW against rev-vdW-DF2": {"on_each_member's_sign": {"agree": 15, "disagree": 0, "too_close_to_tell": 1}, "on_each_pair's_order": {"agree": 101, "disagree": 0, "too_close_to_tell": 19}, "mean_difference": -0.0162, "mean_absolute_difference_as_percent_of_the_mean_size": 10.0, "mean_absolute_difference_in_changes_between_members_as_percent_of_their_mean_size": 21.6}, "RPBE against rev-vdW-DF2": {"on_each_member's_sign": {"agree": 14, "disagree": 0, "too_close_to_tell": 2}, "on_each_pair's_order": {"agree": 77, "disagree": 19, "too_close_to_tell": 24}, "mean_difference": 0.0413, "mean_absolute_difference_as_percent_of_the_mean_size": 40.1, "mean_absolute_difference_in_changes_between_members_as_percent_of_their_mean_size": 71.5}}}, {"quantity": "the barrier, as the rise from the reactants to the highest of them, the top and the products, in eV", "methods_and_checks": ["Plane-wave PAW DFT. rev-vdW-DF2 made the structures and vibrations, from starts that learned potentials proposed, and r²SCAN+rVV10, optB88-vdW and RPBE are single points on those structures. optB88-vdW is close kin to rev-vdW-DF2, so their agreement shows little, and RPBE has no dispersion, so it binds large fragments too weakly. A star marks what is adsorbed. Each fragment is alone in its cell on a clean face, where a film that grows is crowded and rough. Energies are electronic, with no zero-point energy unless they say so. Against 15 barriers of small molecules on Ru, Rh, Ir and NiAl, derived from measurements (three are those of functionals that match molecular beams, one of them RPBE), the mean absolute error was 0.41 eV (46% of the mean size) in rev-vdW-DF2, 0.50 (55%) in r²SCAN+rVV10, 0.35 (39%) in optB88-vdW and 0.16 (18%) in RPBE. On average rev-vdW-DF2 put the 7 from the gas 0.56 eV (77%) too low, the 5 splittings on the surface 0.29 eV (31%) too low and the 3 recombinations 0.28 eV (22%) too high. In rev-vdW-DF2, 29 differences between them of over 0.2 eV (0.87 on average) were 58% off, and 86% had the right sign. So rev-vdW-DF2 missed our pass mark (0.2 eV and 25%, with differences under 50% off and 85% right in sign). RPBE met it. Trends between faces are barely tested. No measured case had a halogen, a precursor or a large ligand, or was on Mo or a silicide."], "members": [{"member": "Co(0001)", "r²SCAN+rVV10": 0.61, "optB88-vdW": 0.52, "RPBE": 0.93}, {"member": "Cu(111)", "note": "On the lowest proposed path DFT found no saddle, and its start relaxed straight to the products.", "rev-vdW-DF2": 0.01, "r²SCAN+rVV10": 0.0, "optB88-vdW": 0.04, "RPBE": 0.68}, {"member": "Ir(100)", "note": "The minimum just before the top, with the reactants side by side, lies 0.12 eV below them apart, so the barrier from there is that much higher.", "rev-vdW-DF2": 0.05, "r²SCAN+rVV10": 0.02, "optB88-vdW": 0.11, "RPBE": 0.53}, {"member": "Ir(111)", "rev-vdW-DF2": 0.07, "r²SCAN+rVV10": 0.07, "optB88-vdW": 0.04, "RPBE": 0.16}, {"member": "Ir(211)", "note": "The saddle's mode hardly changes the reacting O–H or O–H distance, so it's mainly another motion, such as a turn, a slide or an approach to the slab.", "rev-vdW-DF2": 0.37, "r²SCAN+rVV10": 0.35, "optB88-vdW": 0.31, "RPBE": 0.43}, {"member": "Mo(110)", "rev-vdW-DF2": 0.46, "optB88-vdW": 0.51, "RPBE": 0.62}, {"member": "Mo(111)", "rev-vdW-DF2": 0.77, "r²SCAN+rVV10": 0.78, "optB88-vdW": 0.75, "RPBE": 0.93}, {"member": "Mo(321)", "rev-vdW-DF2": 0.95, "r²SCAN+rVV10": 1.02, "optB88-vdW": 0.97, "RPBE": 1.74}, {"member": "Ni(111)", "rev-vdW-DF2": 0.03, "r²SCAN+rVV10": 0.0, "optB88-vdW": 0.01, "RPBE": 0.3}, {"member": "Pt(111)", "rev-vdW-DF2": 0.04, "r²SCAN+rVV10": 0.06, "optB88-vdW": 0.02, "RPBE": 0.14}, {"member": "Rh(100)", "note": "The minimum just before the top, with the reactants side by side, lies 0.15 eV below them apart, so the barrier from there is that much higher.", "rev-vdW-DF2": 0.0, "r²SCAN+rVV10": 0.0, "optB88-vdW": 0.0, "RPBE": 0.02}, {"member": "Rh(111)", "rev-vdW-DF2": 0.05, "r²SCAN+rVV10": 0.02, "optB88-vdW": 0.03, "RPBE": 0.27}, {"member": "Rh(211)", "note": "The saddle's mode hardly changes the reacting O–H or O–H distance, so it's mainly another motion, such as a turn, a slide or an approach to the slab. On a rigid slab the saddle has no imaginary mode, so its lowest one is left out of the rates. ", "rev-vdW-DF2": 0.13, "r²SCAN+rVV10": 0.1, "optB88-vdW": 0.12, "RPBE": 0.31}, {"member": "Ru(0001)", "rev-vdW-DF2": 0.04, "r²SCAN+rVV10": 0.0, "optB88-vdW": 0.1, "RPBE": 0.43}, {"member": "Ru(10-11)", "rev-vdW-DF2": 0.43, "r²SCAN+rVV10": 0.59, "optB88-vdW": 0.3, "RPBE": 0.0}, {"member": "Ru(10-15)", "rev-vdW-DF2": 0.32, "r²SCAN+rVV10": 0.39, "optB88-vdW": 0.31, "RPBE": 0.61}]}]}